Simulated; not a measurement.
{"formula": "MgSb2Se4", "space_group": "C2/m", "property": "band gap", "method": {"name": "HSE06, without phonons or spin–orbit coupling, but for the values that name the coupling", "program": "dft", "known_error": "In our tests on 27 semiconductors to which it gave under 1 eV, HSE06 missed the measured gap by 0.2 eV on average."}, "notes": ["HSE06's band edges were sought on its k-mesh, at points where the ground state's bands lie at or near their edges, and where its own levels pointed to a narrower gap. So a place that symmetry doesn't fix is usually taken from those bands, and is only rough.", "The change that spin–orbit coupling makes to the gap is from HSE06 made self-consistent with it.", "In our tests on 16 gaps under 4 eV, HSE06 with the coupling was 0.2 eV narrower than measured on average, and it can be 1 eV narrower in an ionic crystal.", "Coordinates of k are in the reciprocal axes of the conventional cell."], "structure": {"cell": {"a": 14.539, "b": 3.996, "c": 6.963, "beta": 116.18}, "sites": [["Mg", "2a", 0, 0, 0], ["Sb", "4i", 0.2712, 0, 0.2803], ["Se", "4i", 0.1158, 0, 0.4485], ["Se", "4i", 0.3811, 0, 0.0304]], "relaxed_in": "r²SCAN+rVV10", "starting_structure": "a calculated one from the Alexandria database"}, "values": {"band_gap_eV": 0.91, "gap_type": "indirect", "valence_top_at": "near k = (0.09, 0, −0.44)", "conduction_bottom_at": "zone-boundary point k = (1, 0, 0)", "least_direct_gap_eV": 1.01, "least_direct_gap_at": "zone-boundary point k = (1, 0, 0)", "band_gap_with_spin_orbit_eV": 0.82, "least_direct_gap_with_spin_orbit_eV": 0.91}, "ground_state": {"method": "r²SCAN+rVV10", "program": "dft", "energy_above_hull_meV_per_atom": 75, "band_gap_eV": 0.71, "band_gap_with_spin_orbit_eV": 0.63, "magnetic_order": "none"}, "notes_on_the_results": {"notes": ["The remaining notes are on the crystal's structure and ground state.", "Another structure of this formula, one built by analogy with a form of CdSb₂Se₄, in space group C2/m too but with its atoms arranged differently, lies 65 meV per atom below the crystal."]}, "run_times": {"this_property": ["HSE06 single point with band energies, 2 runs (7 atoms): 8 s (30 k-points, bands at 2 k-points) and 16 s (80 k-points, bands at 8 k-points) on 16 vCPUs (AMD EPYC).", "HSE06+SOC single point with band energies (7 atoms, 30 k-points, bands at 2 k-points): 49 s on 16 vCPUs (AMD EPYC).", "Together these used 19 vCPU-minutes."]}}